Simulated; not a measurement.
{"what": "The passage of one Ru atom through monolayer 1H-MoS₂ with O in place of one S of the upper face.", "series": ["Metals through monolayer 1H-MoS₂ with O in place of one S of the upper face (the metal changes)", "Ru through openings in monolayer 1H-MoS₂ (the opening changes)", "Ru through sheets with O in place of one chalcogen of the upper face (the sheet changes)"], "method": "Plane-wave PAW DFT in our DFT code, with a smooth cutoff about 540 eV, Gaussian smearing of 0.01 eV, a dipole correction and a search for lower electronic states at each minimum and top. Structures, and every value that names no other method, are from r²SCAN+rVV10 on Γ alone, at its own lattice constant. The values of HSE06+rVV10, rev-vdW-DF2, RPBE are single points at those structures, and not their own minima or saddles. HSE06's rVV10 has our DFT code's own fitted damping. RPBE has no dispersion. Each value under energies includes the change that r²SCAN+rVV10 gave on a Γ-centred 3×3 k-mesh. The periodic cell is neutral, with one guest, and the sheet free-standing, with no substrate, metal film or field. Energies are static, with no zero-point or thermal terms, and with collinear spin and no spin–orbit coupling.", "search": "The learned potential PET-MAD-S 1.6 proposed the structures: it dropped the atom on up to ten spots of each face (or of one, where they're alike) and put it at 16 random places in the sheet, all within 2.4 Å of the defect's middle, and relaxed 14 ways through, of which 2 had their minima relaxed in DFT. The minima and tops given here were then relaxed in r²SCAN+rVV10, with every atom free and the cell fixed, the tops by a climbing elastic band. The atom was also dropped into the widest channel in r²SCAN+rVV10 itself. The path is the lowest over all those hops, which may be joined through copies by symmetry. Hops that looked far lower than the highest weren't climbed. No path was tried on which the atom stays behind in place of one of the sheet's, so a lower route may exist.", "lab_check": "The barriers are unchecked, as we found no measured one for a metal's passage through a known opening. Against related measurements, mostly on supported sheets or bulk crystals, r²SCAN+rVV10 missed two of our marks. Taking a top under the free atom's energy plus 0.3 eV as passable, it gave 4 of 5 reported outcomes (3 of them inferred with DFT's help), but not the only one that was blocked, Au at bilayer silica. For K on graphene it gave a binding 46% (0.46 eV) stronger, and a height just over 7% lower, than those on graphite, against marks of 25% and 7%. It met our marks on 6 bond lengths in graphene's holes (1.2% off on average; 4 are EXAFS fits of N-doped carbon powders) and on adatoms' sites and magnetism (5 of 6 right, but not Co's site).", "known_errors": "The search can miss a lower path or minimum. A second one, with other random starts and twice the effort, moved 5 of 58 random cases' barriers by over 0.1 eV: one down by 0.4 eV (53%), and four up by 8 to 14%. Another learned potential led DFT to a barrier over 0.1 eV lower in 2 of 27 (by 4 to 5%), and to such a deeper minimum in 1 of 28 (by 7% of its binding). Cells about twice as large moved 10 barriers by 0.05 eV on average (1.5% of their mean, but 45% of the smallest), and their binding energies by up to 7%, though the cases that depend most on the k-mesh weren't among them. In 4 cases VASP, on the same structures, differed by up to 0.02 eV in the barrier (at most 8%) and up to 0.13 eV in the binding energy (29% of that one).", "definitions": "A minimum counts if the guest has pulled none of the sheet's atoms from its place and lies within 3.2 Å of the defect's axis, or else only where no other was found. A landing is the lowest such one that an atom dropped from that side relaxed into, which can lie within the sheet, or at which the proposed paths stopped at over 2.1 Å from the middle on that side, if the way from there has the same top. A barrier is the path's top over that landing, so it leaves out the energy to get away again afterwards. The binding energy is the free atom's and the empty sheet's, less that of the deepest minimum that counts, which needn't lie on the path. A height is over the sheet's middle plane, as that lies about the atom. The solid metal is hcp Ru.", "empty_sheet": {"cell": "Mo27S53O1", "unstrained_lattice_constant_A": 3.172, "faces_are_alike": false, "widest_straight_channel_radius_to_the_nuclei_A": 1.78, "cell_moment_muB": {"r²SCAN+rVV10": 0.0, "HSE06+rVV10": 0.0, "rev-vdW-DF2": 0.0, "RPBE": 0.0}, "highest_filled_and_lowest_empty_level_from_the_upper_vacuum_eV": {"r²SCAN+rVV10": [-6.13, -4.46], "HSE06+rVV10": [-6.46, -4.34]}, "about": "This is the lowest form that was found from starts near the plain cut. One whose atoms have hopped to other sites could be lower.", "largest_move_as_the_opening_relaxed_A": 0.18}, "free_atom_moment_muB": {"r²SCAN+rVV10": 4.0, "HSE06+rVV10": 4.0, "rev-vdW-DF2": 4.0, "RPBE": 4.0}, "outcome": "In r²SCAN+rVV10 the cell's moment is 2 μB at the upper landing and 0 at the top, so the barrier assumes that the spin changes freely on the way.", "energies": {"barrier_from_above_eV": {"r²SCAN+rVV10": 2.82, "HSE06+rVV10": 2.53, "rev-vdW-DF2": 2.56, "RPBE": 3.0}, "barrier_from_below_eV": {"r²SCAN+rVV10": 3.17, "HSE06+rVV10": 2.83, "rev-vdW-DF2": 2.95, "RPBE": 3.46}, "binding_energy_eV": {"r²SCAN+rVV10": 2.87, "HSE06+rVV10": 2.49, "rev-vdW-DF2": 3.21, "RPBE": 2.29}, "top_over_the_free_atom_eV": {"r²SCAN+rVV10": 0.31, "HSE06+rVV10": 0.33, "rev-vdW-DF2": -0.26, "RPBE": 1.17}, "deepest_minimum_over_the_solid_metal_eV": {"r²SCAN+rVV10": 3.8}, "top_over_the_solid_metal_eV": {"r²SCAN+rVV10": 6.98}, "deepest_minimum_over_an_adatom_on_the_perfect_sheet_eV": {"r²SCAN+rVV10": -0.02, "HSE06+rVV10": 0.0, "rev-vdW-DF2": -0.01, "RPBE": -0.03}, "top_over_an_adatom_on_the_perfect_sheet_eV": {"r²SCAN+rVV10": 3.16, "HSE06+rVV10": 2.82, "rev-vdW-DF2": 2.93, "RPBE": 3.43}}, "agreement": {"barrier_from_above": "The 4 functionals span 0.47 eV (17% of r²SCAN+rVV10's value), and agree on the sign.", "binding_energy": "The 4 functionals span 0.92 eV (32% of r²SCAN+rVV10's value), and agree on the sign.", "top_over_the_free_atom": "The 4 functionals span 1.43 eV (461% of r²SCAN+rVV10's value), and differ in sign."}, "rates": {"about": "log₁₀ of the passages a second of an atom at the upper landing, by Arrhenius's law with an assumed, and not calculated, attempt frequency of 10¹³ per second. It leaves out getting away on the far side, and the atom's leaving by easier ways.", "at_100_C": {"r²SCAN+rVV10": -25.1, "HSE06+rVV10": -21.2, "rev-vdW-DF2": -21.6, "RPBE": -27.5, "spread_in_decades": 6.3}, "at_400_C": {"r²SCAN+rVV10": -8.1, "HSE06+rVV10": -5.9, "rev-vdW-DF2": -6.2, "RPBE": -9.5, "spread_in_decades": 3.5}}, "landing_from_above": {"height_A": 2.59, "nearest_neighbours_A": {"O": [2.21], "S": [2.24, 2.24], "Mo": [2.62]}, "guest_hirshfeld_moment_muB": 1.5, "guest_bader_charge_e": 0.5, "largest_move_of_a_sheet_atom_A": 0.15, "cell_moment_muB": {"r²SCAN+rVV10": 2.0, "HSE06+rVV10": 2.0, "rev-vdW-DF2": 2.0, "RPBE": 2.0}, "highest_filled_and_lowest_empty_level_from_the_upper_vacuum_eV": {"r²SCAN+rVV10": [-5.15, -4.44], "HSE06+rVV10": [-5.36, -4.12]}}, "landing_from_below": {"height_A": -2.71, "nearest_neighbours_A": {"S": [2.24, 2.25, 2.25], "Mo": [2.69]}, "guest_hirshfeld_moment_muB": 1.28, "guest_bader_charge_e": 0.43, "largest_move_of_a_sheet_atom_A": 0.2, "cell_moment_muB": {"r²SCAN+rVV10": 2.0, "HSE06+rVV10": 2.0, "rev-vdW-DF2": 2.0, "RPBE": 2.0}, "highest_filled_and_lowest_empty_level_from_the_upper_vacuum_eV": {"r²SCAN+rVV10": [-5.58, -4.89], "HSE06+rVV10": [-5.82, -4.54]}}, "top_of_the_path": {"height_A": -0.24, "nearest_neighbours_A": {"S": [2.24, 2.31, 2.33, 2.58], "Mo": [2.34, 2.54, 2.55]}, "guest_hirshfeld_moment_muB": 0.0, "guest_bader_charge_e": 0.29, "sheet_bonds_opened": ["Mo–S from 2.40 to 2.91 Å", "Mo–S from 2.41 to 3.33 Å", "Mo–S from 2.40 to 3.97 Å"], "sheet_bonds_made": ["Mo–S from 3.91 to 2.59 Å"], "largest_move_of_a_sheet_atom_A": 1.27, "cell_moment_muB": {"r²SCAN+rVV10": 0.0, "HSE06+rVV10": 0.0, "rev-vdW-DF2": 0.0, "RPBE": 0.0}, "highest_filled_and_lowest_empty_level_from_the_upper_vacuum_eV": {"r²SCAN+rVV10": [-5.49, -5.02], "HSE06+rVV10": [-5.82, -4.94]}, "energy_of_bending_the_sheet_alone_eV": 7.18}, "path": {"about": "From above to below, in r²SCAN+rVV10, without the finer mesh. Energies count from the landing from above, and the images' include the smearing's entropy.", "steps": [{"minimum_eV": 0.0, "height_A": 2.59, "nearest_neighbours_A": {"O": [2.21], "S": [2.24, 2.24], "Mo": [2.62]}}, {"hop": "not climbed, as it looked far lower than the highest"}, {"minimum_eV": 0.2, "height_A": 2.41, "nearest_neighbours_A": {"S": [2.18, 2.18, 2.21], "Mo": [3.01, 3.01, 3.08]}}, {"hop": "not climbed, as it looked far lower than the highest"}, {"minimum_eV": 0.04, "height_A": 1.89, "nearest_neighbours_A": {"S": [2.08, 2.45, 2.55], "Mo": [2.6, 2.62, 3.02]}}, {"hop": "not climbed, as it looked far lower than the highest"}, {"minimum_eV": 0.46, "height_A": 1.39, "nearest_neighbours_A": {"Mo": [2.14, 2.8, 2.8], "S": [2.23, 2.23, 2.71]}}, {"hop": "climbed", "top_eV": 2.62, "images_height_A": [1.39, 0.84, 0.43, 0.33, -0.04, 0.01], "images_eV": [0.46, 1.91, 2.62, 1.67, 2.54, 1.64], "images_cell_moment_muB": [0, 0, 0, 0, 0, 0], "its_dips_relaxed": [{"minimum_eV": 1.18, "height_A": 0.07, "nearest_neighbours_A": {"O": [2.16], "S": [2.28, 2.29, 2.37, 2.45], "Mo": [2.52, 2.86, 2.92, 3.0]}}]}, {"minimum_eV": 1.64, "height_A": 0.01, "nearest_neighbours_A": {"Mo": [2.24, 2.61, 2.67, 3.09], "S": [2.25, 2.26, 2.44, 2.46]}}, {"hop": "climbed", "top_eV": 2.75, "images_height_A": [0.01, -0.24, -0.88, -0.7, -1.3, -0.64], "images_eV": [1.64, 2.75, 1.55, 0.7, 0.1, 0.58], "images_cell_moment_muB": [0, 0, 0, 0, 0, 0], "its_dips_relaxed": [{"minimum_eV": 0.0, "height_A": -1.51, "nearest_neighbours_A": {"S": [2.21, 2.21, 2.22], "Mo": [2.24]}}]}, {"minimum_eV": 0.58, "height_A": -0.64, "nearest_neighbours_A": {"Mo": [2.19, 2.93, 2.93], "S": [2.32, 2.33, 2.35, 2.35]}}, {"hop": "not climbed, as it looked far lower than the highest"}, {"minimum_eV": 0.0, "height_A": -1.51, "nearest_neighbours_A": {"S": [2.21, 2.21, 2.22], "Mo": [2.24]}}, {"hop": "not climbed, as it looked far lower than the highest"}, {"minimum_eV": -0.35, "height_A": -2.71, "nearest_neighbours_A": {"S": [2.24, 2.25, 2.25], "Mo": [2.69]}}], "crosses_this_far_from_the_axis_A": 2.8, "higher_paths_tops_eV": [2.86]}, "structures": {"about": "Cartesian positions in Å, from r²SCAN+rVV10, of the guest and of 24 of the sheet's atoms about its way.", "cell": [[14.276, 8.242, 0.0], [-14.276, 8.242, 0.0], [0.0, 0.0, 17.0]], "empty": ["Mo 3.16 -1.82 -0.02", "Mo 1.52 0.88 -0.08", "S 3.10 0.01 1.53", "S 3.17 0.01 -1.58", "Mo 4.74 0.92 0.00", "Mo -1.52 0.88 -0.08", "O 0.00 0.00 1.00", "S 0.00 0.00 -1.73", "S -1.55 2.68 1.53", "S -1.60 2.74 -1.58", "Mo 0.00 3.64 -0.02", "S 1.55 2.68 1.53", "S 1.60 2.74 -1.58", "S 0.00 5.46 1.56", "Mo 3.17 3.65 0.00", "S 4.75 2.74 1.57", "S 4.76 2.75 -1.55", "S -1.54 -2.68 1.53", "S -1.57 -2.75 -1.58", "Mo 0.00 -1.75 -0.08", "S 1.54 -2.68 1.53", "S 1.57 -2.75 -1.58", "S -3.10 0.01 1.53", "S -3.17 0.01 -1.58"], "landing_from_above": ["Ru 1.33 0.77 2.58", "Mo 3.16 -1.84 -0.01", "Mo 1.52 0.88 -0.02", "S 3.19 -0.05 1.63", "S 3.15 0.02 -1.54", "Mo 4.75 0.94 0.02", "Mo -1.55 0.88 -0.07", "O -0.04 -0.03 1.04", "S 0.02 0.01 -1.69", "S -1.56 2.68 1.54", "S -1.60 2.74 -1.58", "Mo -0.01 3.65 -0.01", "S 1.55 2.79 1.64", "S 1.60 2.72 -1.54", "S -0.01 5.48 1.56", "Mo 3.19 3.65 0.02", "S 4.76 2.75 1.58", "S 4.77 2.75 -1.54", "S -1.56 -2.70 1.52", "S -1.58 -2.76 -1.59", "Mo -0.01 -1.79 -0.07", "S 1.54 -2.69 1.54", "S 1.58 -2.75 -1.58", "S -3.12 0.00 1.52", "S -3.18 0.01 -1.59"], "landing_from_below": ["Ru 1.62 0.93 -2.85", "Mo 3.14 -1.84 -0.04", "Mo 1.52 0.88 -0.15", "S 3.06 0.02 1.47", "S 3.27 -0.05 -1.68", "Mo 4.75 0.94 -0.01", "Mo -1.53 0.89 -0.09", "O 0.03 0.02 0.93", "S -0.12 -0.07 -1.87", "S -1.55 2.68 1.52", "S -1.61 2.75 -1.60", "Mo -0.03 3.64 -0.04", "S 1.55 2.64 1.47", "S 1.60 2.85 -1.68", "S 0.00 5.45 1.56", "Mo 3.19 3.65 -0.01", "S 4.74 2.74 1.56", "S 4.78 2.76 -1.56", "S -1.53 -2.68 1.53", "S -1.58 -2.77 -1.58", "Mo 0.01 -1.77 -0.09", "S 1.54 -2.68 1.52", "S 1.57 -2.77 -1.60", "S -3.09 0.01 1.53", "S -3.19 0.01 -1.58"], "top_of_the_path": ["Ru 2.53 1.62 -0.20", "Mo 3.31 -1.93 0.01", "Mo 1.27 -0.22 0.51", "S 3.41 -0.03 1.57", "S 3.30 -0.11 -1.57", "Mo 4.96 0.86 -0.04", "Mo -1.62 0.83 0.00", "O -0.43 -0.32 1.31", "S 0.00 -0.17 -1.50", "S -1.52 2.68 1.53", "S -1.53 2.69 -1.55", "Mo 0.02 3.72 -0.03", "S 1.69 2.93 1.50", "S 1.67 3.07 -1.67", "S 0.02 5.53 1.56", "Mo 3.19 4.06 0.01", "S 4.79 2.83 1.51", "S 4.72 2.84 -1.52", "S -1.81 -2.87 1.59", "S -1.77 -2.89 -1.69", "Mo -0.37 -2.04 -0.04", "S 1.48 -2.58 1.55", "S 1.52 -2.74 -1.50", "S -3.22 -0.05 1.53", "S -3.18 -0.01 -1.59"]}, "run_times": ["relaxation with r²SCAN+rVV10 in our DFT code (3 atoms): 6 s on 8 vCPUs (AMD EPYC).", "starting structures, relaxed by the learned potential PET-MAD-S 1.6 (81 atoms): 47 s on 4 vCPUs (AMD EPYC).", "r²SCAN+rVV10 relaxations in our DFT code, with searches for lower electronic states, 24 runs (81 to 82 atoms): 110 to 912 s each on 16 vCPUs (AMD EPYC, Intel Xeon).", "a search for resting places and paths, by the learned potential PET-MAD-S 1.6 (82 atoms): 1,769 s on 8 vCPUs (Intel Xeon).", "r²SCAN+rVV10 climbing elastic band in our DFT code, with a search for lower electronic states at its top, 4 runs (82 atoms): 544 to 788 s each on 16 vCPUs (AMD EPYC).", "single points in our DFT code, with searches for lower electronic states, by r²SCAN+rVV10, rev-vdW-DF2, RPBE, 5 runs (1 to 82 atoms): 51 to 713 s each on 16 vCPUs (AMD EPYC).", "HSE06+rVV10 single point in our DFT code, started from r²SCAN+rVV10's, with searches for lower electronic states, 5 runs (1 to 82 atoms): 14 to 77 s each on one H200.", "single points in our DFT code, with searches for lower electronic states, by r²SCAN+rVV10 (81 atoms): 198 s on 16 vCPUs (AMD EPYC).", "r²SCAN+rVV10 relaxation of the solid metal in our DFT code (2 atoms): 16 s on 8 vCPUs (AMD EPYC)."]}